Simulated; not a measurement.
{"formula": "Y2MgCu9", "space_group": "R-3m", "property": "plasma frequency and Fermi velocity", "method": {"name": "r²SCAN", "program": "The DFT code and BoltzTraP2 26.3.1", "known_error": "In our tests on 28 metals, its plasma frequencies missed the measured ones by 13% in the median and were mostly too high, most of all in the magnets Fe and FeSn, at 1.7 and 2.6 times the measured."}, "notes": ["BoltzTraP2 interpolated the bands from 826 irreducible k-points. The sums over the Fermi surface are at 300 K, without spin–orbit coupling. The plasma frequency is Drude's, unscreened. All electrons are taken to have one mean free path λ, which isn't calculated. Correlations that make electrons heavier are left out."], "values": {"plasma_frequency_eV": 3.9, "rms_fermi_velocity_1e5_m_per_s": 4.32, "resistivity_times_mean_free_path_1e-16_ohm_m2": 15.3, "lowest_plasma_frequency_eV": 3.75, "highest_plasma_frequency_eV": 4.17, "resistivity_times_mean_free_path_along_best_axis_1e-16_ohm_m2": 13.7, "resistivity_times_mean_free_path_along_worst_axis_1e-16_ohm_m2": 16.3}, "structure": {"cell": {"a": 5.039, "c": 24.665}, "sites": [["Y", "6c", 0, 0, 0.1366], ["Mg", "3a", 0, 0, 0], ["Cu", "3b", 0, 0, 0.5], ["Cu", "6c", 0, 0, 0.3328], ["Cu", "18h", 0.1662, 0.8338, 0.2526]], "relaxed_in": "r²SCAN", "starting_structure": "a calculated one from the Alexandria database"}, "ground_state": {"method": "r²SCAN", "program": "dft", "energy_above_hull_meV_per_atom": 92, "magnetic_order": "none"}, "notes_on_the_results": {"notes": ["The plasma frequency is 3.75 eV in the ab plane and 4.17 along c, with a root mean square of 3.90. On their own k-mesh, these sums have 0.47 states per eV and atom at the Fermi level.", "The resistivity times λ is 16.3 × 10⁻¹⁶ Ω m² in the ab plane and 13.7 along c, with a harmonic mean of 15.3."]}, "run_times": {"this_property": ["r²SCAN single point with band energies (12 atoms, 256 k-points, bands at 58 k-points): 33 s on 4 vCPUs (Intel Xeon).", "r²SCAN single point with band energies, 7 runs (12 atoms, 256 k-points): from 16 s (bands at 320 k-points) to 41 s (bands at 290 k-points) on 16 vCPUs, summing to 3.0 min.", "BoltzTraP2, band interpolation and Boltzmann transport, 4 runs (12 atoms, 6 bands): from 5 s (132 irreducible k-points) to 7 s (826 irreducible k-points) on 4 vCPUs (AMD EPYC), summing to 25 s.", "Together these used 52 vCPU-minutes."]}}